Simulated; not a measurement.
{"title": "Diffusion of Os through ZrN, by N vacancies", "series": ["Guests in ZrN, on the N site", "Os in conducting nitrides, on a non-metal's site"], "method": "Plane-wave PAW DFT in our DFT code, in a neutral periodic cell of the ideal crystal, of fixed size, at 0 K, with no zero-point energy or spin–orbit coupling. The learned potential PET-OMat-S 1.0 proposed starting structures, and gives none of the values. r²SCAN relaxed them with quicker settings: a 2×2×2 k-mesh, a smearing of 0.2 eV, coarser grids, larger cores for a host's late metals, and plane waves that fade out around 390 eV. r²SCAN's energies are single points at those structures, on a 6×6×6 mesh (interpolated from a coarser one) with that cutoff at 570 eV and a search for lower electronic and magnetic states, and are extrapolated from a smearing of 0.1 eV to none. PBEsol, RPBE and optB86b-vdW gave single points on the coarse mesh, with spin only where r²SCAN has moments and with those structures stretched to each one's own lattice, and take r²SCAN's correction for the mesh.", "search": "The potential found 4 forms and tried 43 paths between them. r²SCAN then made 6 relaxations, screened the saddles that could matter by single points, and made 6 climbing-image elastic bands, from bent starts. No saddle's vibrations were calculated. The search allows one vacancy, within 5.9 Å of the guest, and at most one host atom on a wrong site, so it leaves out clusters of vacancies. This is diffusion through the perfect lattice, while in a real film grain boundaries are often much faster.", "definitions": "The migration barrier is the highest saddle of the lowest path found on which the guest can travel without end, over the defect's lowest form. The pair has to travel as a whole, so the vacancy must also get round the guest, or leave it and come back. A binding energy is positive where the two attract. The activation energies are the highest saddle over the lone guest on its site, with and without the cost of making the vacancy, and hold at low temperature while few guests are paired. But where a vacancy costs less than the binding energy, most guests on these sites are paired in equilibrium, so the one with equilibrium vacancies counts from the pair, and equals the migration barrier. Clusters aren't allowed for. A guest that prefers another sort of site has to pay that difference too. A removed host atom goes to a reservoir at either of two limits. Each is where the host meets that pure element (hexagonal close-packed Zr; N₂ gas) or, if that comes first, where the other element's vacancies cost nothing. Each method has its own limits, which are named as in r²SCAN. These are outer bounds, which ignore antisites, the host's other compounds and any that the guest would form. A relaxation volume is by how much the defect would swell a free crystal, and directions are on the conventional cell's three axes.", "known_errors": "Against measurements, the main method's activation energies with equilibrium vacancies, taken at a pure element's chemical potential or midway between the two and not at these records' narrower limits, were 51% off on average (2.25 eV, and at worst 101% too high, for Mo in MoSi₂) for 10 cases in TiC, ZrC, NbC, NiAl, MoSi₂, TiSi₂, CoSi₂ and TiN, and 9 were too high. That misses our mark for the values. The other functionals erred alike. The cell's size and the search's limits explain a part. The rest, which wasn't tested, is probably that real samples are off stoichiometry, and diffuse by clusters of defects or along boundaries. So diffusion in a real film may be many decades faster. The barrier wasn't checked apart from the other terms. In tests, a final mesh 1.6 times as dense moved 9 barriers by 0.01 eV on average (0.4% of their size, and 0.03 eV at most), and 21 vacancies' formation energies by 0.03 eV on average (1.4% of their size, and 0.13 eV at most). Cells of twice the size moved 14 barriers by 0.09 eV on average (3.0% of their size, and 0.39 eV at most), and 12 vacancies' formation energies by 0.07 eV on average (2.3% of their size, and 0.29 eV at most). VASP in our DFT code's place moved 7 barriers by 0.01 eV on average (0.3% of their size, and 0.02 eV at most), and 4 vacancies' formation energies by 0.01 eV on average (0.3% of their size, and 0.02 eV at most). The search can miss a lower path or form. Of 53 routes that a test searched again, twice as hard and with other potentials, 4 ended with a saddle or a resting form over 0.1 eV lower, and 2 with one that much higher, by up to 23% of the barrier. Binding energies are less sure in proportion. The denser mesh moved 7 of them by 0.03 eV on average (9% of their size, and 0.06 eV at most), and the larger cells moved 10 by 0.04 eV (10%, and 0.14 eV at most).", "host": {"name": "ZrN", "structure": "rock salt", "space_group": "Fm-3m (225)", "r²SCAN lattice constants, Å": [4.586, 4.586, 4.586], "r²SCAN bulk modulus, GPa": 262, "supercell": "128 sites, at least 12.97 Å from their images", "formation energy, eV per atom": {"r²SCAN": -1.94, "PBEsol": -1.94, "RPBE": -1.54, "optB86b-vdW": -1.95}, "r²SCAN mean Bader charges, e": {"Zr": 1.98, "N": -1.98}, "r²SCAN chemical potentials, in eV from the pure elements'": {"Zr-rich (where N vacancies cost nothing)": {"Zr": -0.4, "N": -3.48}, "N-rich (where Zr vacancies cost nothing)": {"Zr": -2.62, "N": -1.26}}}, "values": {"migration barrier, eV": {"r²SCAN": 3.25, "PBEsol": 3.16, "RPBE": 2.92, "optB86b-vdW": 3.21}, "vacancy's formation energy, eV": {"against pure N": {"r²SCAN": 3.48, "PBEsol": 3.4, "RPBE": 2.63, "optB86b-vdW": 3.5}, "Zr-rich (where N vacancies cost nothing)": {"r²SCAN": 0.0, "PBEsol": 0.0, "RPBE": 0.0, "optB86b-vdW": 0.0}, "N-rich (where Zr vacancies cost nothing)": {"r²SCAN": 2.21, "PBEsol": 2.97, "RPBE": 1.97, "optB86b-vdW": 2.82}}, "activation energy with equilibrium vacancies, eV": {"Zr-rich (where N vacancies cost nothing)": {"r²SCAN": 3.25, "PBEsol": 3.16, "RPBE": 2.92, "optB86b-vdW": 3.21}, "N-rich (where Zr vacancies cost nothing)": {"r²SCAN": 5.4, "PBEsol": 6.11, "RPBE": 4.86, "optB86b-vdW": 6.0}}, "binding energy of the lowest pair, eV": {"r²SCAN": 0.06, "PBEsol": 0.03, "RPBE": 0.04, "optB86b-vdW": 0.03}, "activation energy at a fixed concentration of vacancies, eV": {"r²SCAN": 3.19, "PBEsol": 3.13, "RPBE": 2.89, "optB86b-vdW": 3.19}, "r²SCAN binding energy of a pair 5.62 Å apart, eV": 0.01, "the path's highest hop that moves the guest": {"in which": "the guest moves 3.03 Å", "its top over the lowest pair, eV": {"r²SCAN": 2.06, "PBEsol": 1.95, "RPBE": 1.89, "optB86b-vdW": 1.99}}, "directions": "That barrier is for travel in all three dimensions.", "agreement": "r²SCAN, PBEsol, RPBE and optB86b-vdW put the migration barrier from 2.92 to 3.25 eV, a spread of 10% of r²SCAN's value."}, "rates": {"about": "Each is log₁₀ of a rate in s⁻¹, as ν exp(−E/kT) with that functional's energy. ν is 10 THz, the frequency in a sine-shaped well of the limiting hop's r²SCAN height, length and mass. That leaves out the entropy and the number of equivalent hops, which can add two or more decades, and an error of 0.1 eV is 0.75 decades at 400 °C.", "one pair's passages over the highest saddle": {"100 °C": {"r²SCAN": -30.9, "PBEsol": -29.7, "RPBE": -26.5, "optB86b-vdW": -30.4}, "400 °C": {"r²SCAN": -11.3, "PBEsol": -10.7, "RPBE": -8.9, "optB86b-vdW": -11.1}, "800 °C": {"r²SCAN": -2.3, "PBEsol": -1.9, "RPBE": -0.7, "optB86b-vdW": -2.1}}}, "the lowest form, in r²SCAN": {"form": "The guest is on a site of N, 0.11 Å from its centre. Empty site: N (3.1 Å from the guest).", "guest's nearest atoms' distances, Å": {"Zr": [2.44, 2.44, 2.45, 2.45, 2.5, 2.5]}, "guest's Bader charge, e": -2.13, "guest's Bader volume, Å³": 22.6, "guest's moment, μB": 0.0, "relaxation volume, Å³": 18.1, "atoms around the guest (x y z from it, Å)": "Zr 0.00 2.43 -0.15; Zr 0.00 -0.15 2.43; Zr -2.44 -0.08 -0.08; Zr 2.44 -0.08 -0.08; Zr 0.00 -0.08 -2.49; Zr 0.00 -2.50 -0.08; N 2.35 -0.09 2.27; N 2.35 2.27 -0.09; N -2.35 -0.09 2.27; N -2.35 2.27 -0.09; N 0.00 -2.42 2.28; N 0.00 2.28 -2.42; N 2.34 -2.41 -0.07; N 2.34 -0.07 -2.41; N -2.34 -2.41 -0.07; N -2.34 -0.07 -2.41; N 0.00 -2.40 -2.40"}, "the highest saddle, in r²SCAN": {"on a hop in which": "an atom of N moves 3.35 Å", "that atom's nearest atoms' distances, Å": {"Zr": [2.03, 2.04, 2.13, 2.61], "Os": [2.08], "N": [2.58]}, "guest's nearest atoms' distances, Å": {"N": [2.08], "Zr": [2.43, 2.44, 2.46, 2.47, 2.52, 2.52]}, "guest's Bader charge, e": -1.65, "guest's Bader volume, Å³": 20.5, "guest's moment, μB": 0.0, "relaxation volume, Å³": 24.4, "atoms around the guest (x y z from it, Å)": "N 1.30 0.75 1.43; Zr -0.04 -2.43 -0.10; Zr -2.44 0.01 -0.08; Zr 0.04 2.46 -0.08; Zr -0.02 0.01 -2.47; Zr -0.20 -0.08 2.51; Zr 2.52 0.03 -0.16; N -0.06 -2.34 2.29; N 2.31 -2.32 -0.08; N -2.37 2.34 -0.08; N -2.43 -0.02 2.29; N -2.38 -2.34 -0.07; N -0.02 2.35 -2.39; N 2.33 0.01 -2.43; N -0.02 -2.34 -2.42; N -2.37 0.01 -2.42; N 2.39 2.43 -0.18"}, "path": {"about": "Energies here are r²SCAN's with the quicker settings, over form A, which is the lowest with the final ones. These hops can be repeated without end, and each round advances the guest by 1.62 Å along [1 0 1] on average.", "forms": {"A": {"energy, eV": 0.0, "form": "The guest is on a site of N, 0.11 Å from its centre. Empty site: N (3.1 Å from the guest)."}}, "hops": [{"from": "A", "to": "A", "in which": "an atom of N moves 3.35 Å", "top, eV": 3.23}, {"from": "A", "to": "A", "in which": "the guest moves 3.03 Å", "top, eV": 2.01}]}, "run_times": ["r²SCAN relaxation of the perfect supercell, in our DFT code (128 atoms): 57 s on 16 vCPUs (AMD EPYC).", "r²SCAN single points at the full cutoff, on the fine mesh with a search for lower electronic states, and on the coarse mesh, in our DFT code, 2 runs (127 to 128 atoms): 404 to 583 s each on 32 vCPUs (AMD EPYC).", "single points in PBEsol, RPBE, optB86b-vdW, in our DFT code, 2 runs (127 to 128 atoms): 198 to 219 s each on 8 vCPUs (AMD EPYC, Intel Xeon).", "relaxations of a reference crystal or molecule in each functional, in our DFT code, 8 runs (2 atoms): 7 to 32 s each on 8 vCPUs (AMD EPYC, Intel Xeon).", "a search for forms and paths with the learned potential PET-OMat-S 1.0, which only proposes structures (127 atoms): 748 s on 8 vCPUs (AMD EPYC).", "a stretch of the search for the lowest path, which is many r²SCAN relaxations and elastic bands, in our DFT code (127 atoms): 119 s on one H100.", "r²SCAN single points at the full cutoff, on the fine mesh with a search for lower electronic states, and on the coarse mesh, in our DFT code, 6 runs (127 to 128 atoms): 37 to 46 s each on one H100.", "single points in PBEsol, RPBE, optB86b-vdW, in our DFT code, 2 runs (127 to 128 atoms): 11 to 30 s each on one H100.", "a search for single sites' forms with the learned potential PET-OMat-S 1.0, which only proposes structures, 2 runs (127 to 128 atoms): 88 to 353 s each on 4 vCPUs (AMD EPYC).", "r²SCAN relaxations of one site, in our DFT code, 2 runs (127 to 128 atoms): 57 to 269 s each on 8 vCPUs (AMD EPYC, AMD EPYC 9755)."]}